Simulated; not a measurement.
{"formula": "MnPd8In2", "space_group": "C2/m", "property": "relaxed structure and formation energy", "method": {"name": "r²SCAN", "program": "dft", "known_error": "On magnetic metals in our tests, it missed measured formation enthalpies by 0.08 eV per atom and volumes by 2% on average. Its competing phases and elements may have used any of our builds. Put on one zero, their energies agreed within 0.13 meV per atom in nine of ten, but about one magnetic run in fifty ended in another state."}, "notes": ["A learned potential took the relaxation's first steps, and DFT finished it. No distortion of lower symmetry was looked for, except any that an order of spins or orbitals brings, so the crystal may be unstable against one.", "The hull is built from a list of measured and predicted phases of these elements, in the same method. Most of those were relaxed by a learned potential and then loosely by DFT, which in a few left the potential's cell as it was.", "In our tests the cohesive energies of 22 transition metals missed by 0.4 eV per atom on average, and a compound carries its elements' errors in proportion.", "The states at the Fermi level are averaged over about 0.1 eV.", "A label such as Pd1 counts that element's sites, in the structure's order.", "The formation energy is relative to antiferromagnetic δ-Mn (lower in r²SCAN than its usual form), fcc Pd (ferromagnetic in r²SCAN, unlike the real metal; the moments lower that metal by about 10 meV per Pd atom) and tetragonal In.", "Our list of phases has no other structure of this formula, so none was compared.", "r²SCAN can give a metal moments that are too large, or that the real one lacks, and can choose the wrong order."], "values": {"formation_energy_eV_per_atom": -0.432, "energy_above_hull_meV_per_atom": 57, "cohesive_energy_eV_per_atom": 4.14, "band_gap_eV": 0.0, "states_at_fermi_level_per_eV_per_atom": 0.38, "unenhanced_sommerfeld_coefficient_mJ_per_K2_per_mol_of_atoms": 0.89, "density_g_per_cm3": 10.86, "volume_Å3_per_atom": 15.79, "magnetic_order": "antiferromagnetic", "kind_of_order_is_decided_in_this_method": true, "net_moment_μB_per_formula_unit": 0.0, "dimensions_of_bonding": 3, "is_polar": false, "nearest_neighbours_Å": {"Mn–Pd": 2.68, "Pd–In": 2.68, "Pd–Pd": 2.72}, "neighbours": {"Mn": "12 Pd at 2.68 to 2.84 Å [cuboctahedron]", "Pd1": "1 Mn at 2.76 Å, 8 Pd at 2.77 to 2.93 Å and 3 In (2 at 2.78 and 1 at 2.90 Å) [cuboctahedron]", "Pd2": "1 Mn at 2.68 Å, 3 In (1 at 2.68 and 2 at 2.79 Å) and 8 Pd at 2.79 to 2.92 Å [cuboctahedron]", "Pd3": "7 Pd at 2.72 to 2.87 Å, 3 In (2 at 2.81 and 1 at 2.85 Å) and 2 Mn at 2.84 Å [cuboctahedron]", "Pd4": "9 Pd at 2.72 to 2.93 Å, 1 In at 2.73 Å and 2 Mn at 2.82 Å [cuboctahedron]", "In": "10 Pd at 2.68 to 2.90 Å and 2 In at 3.13 Å [cuboctahedron]"}, "shortest_distances_of_other_pairs_Å": {"Mn–In": 3.89}, "lowest_mixture_of_other_formulas": [{"formula": "Pd3In", "space_group": "I4/mmm", "share_of_atoms": 0.727, "formation_energy_eV_per_atom": -0.503, "structure_is_from": "the Materials Project"}, {"formula": "MnPd2", "space_group": "Pnma", "share_of_atoms": 0.273, "formation_energy_eV_per_atom": -0.454, "structure_is_from": "the Materials Project"}], "energy_above_that_mixture_meV_per_atom": 57}, "structure": {"cell": {"a": 14.097, "b": 4.086, "c": 6.312, "beta": 107.23}, "sites": [["Mn", "2a", 0, 0, 0], ["Pd", "4i", 0.0932, 0, 0.4515], ["Pd", "4i", 0.1746, 0, 0.9118], ["Pd", "4i", 0.3605, 0, 0.8139], ["Pd", "4i", 0.4611, 0, 0.2719], ["In", "4i", 0.2794, 0, 0.3426]], "relaxed_in": "r²SCAN", "before_relaxation": {"source": "a calculated one from the Alexandria database", "space_group": "C2/m", "cell": {"a": 14.2, "b": 4.133, "c": 6.354, "beta": 107.32}, "sites": [["Mn", "2a", 0, 0, 0], ["Pd", "4i", 0.0928, 0, 0.4497], ["Pd", "4i", 0.1742, 0, 0.911], ["Pd", "4i", 0.3608, 0, 0.8151], ["Pd", "4i", 0.4614, 0, 0.271], ["In", "4i", 0.2797, 0, 0.3429]]}}, "run_times": {"relaxation_and_ground_state": ["The learned potential PET-OMat, first guess at the structure, which DFT may not use (11 atoms): 11 s on 4 vCPUs (AMD EPYC).", "r²SCAN single point (11 atoms, 72 k-points, spin-polarised): 49 s on 4 vCPUs (Intel Xeon).", "r²SCAN single point, 12 runs (spin-polarised): from 15 s (11 atoms, 288 k-points, light settings) to 2.8 min (22 atoms, 144 k-points, light settings) on 16 vCPUs, summing to 9.0 min.", "r²SCAN relaxation, 2 runs (spin-polarised, 5 steps): 14 s (11 atoms, 243 k-points) and 94 s (22 atoms, 280 k-points) on 16 vCPUs.", "r²SCAN single point with band energies (22 atoms, 280 k-points, bands at 189 k-points, spin-polarised): 67 s on 16 vCPUs (AMD EPYC).", "Together these used 3.2 vCPU-hours."]}}